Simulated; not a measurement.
{"material": "amorphous Sn₅₇In₃₅Zn₈ oxide", "nominal_atomic_percent": {"In": 12.75, "O": 63.57, "Sn": 20.77, "Zn": 2.91}, "how_its_cells_were_made": "The learned potential PET-MAD-S 1.6 cooled 6 melts of about 99 atoms (starting temperature 3400 to 3900 K) at 76 to 86 K/ps, with its pressure corrected to DFT's, to 45% of their starting temperature, and then to 300 K in a few ps. VASP, in r²SCAN+rVV10 without spin, then relaxed each glass's atoms and volume at 0 K. Springs kept the hot anions from pairing. So fast a quench leaves more disorder than a real glass has, and the composition may really crystallise or unmix.", "cell": "Number 1 of 6. One cell's values scatter about the glass's.", "atoms_in_the_cell": {"In": 12, "O": 61, "Sn": 20, "Zn": 3}, "structure": {"method": "A learned potential's quench, last relaxed in r²SCAN+rVV10 by our DFT code.", "cubic_cell_side_angstrom": 10.697, "positions_angstrom": {"In": [[9.54, 5.64, 0.62], [2.29, 9.86, 3.62], [9.86, 0.84, 3.54], [4.34, 4.09, 10.3], [4.69, 8.72, 1.45], [7.22, 3.86, 8.82], [10.33, 8.9, 9.43], [4.92, 5.87, 7.14], [7.28, 3.16, 5.43], [1.83, 6.63, 1.29], [10.48, 8.86, 5.85], [6.82, 7.01, 9.41]], "O": [[0.54, 10.34, 4.56], [3.5, 10.59, 1.98], [0.8, 1.13, 1.47], [3.45, 5.99, 2.58], [6.0, 4.05, 6.94], [8.1, 4.67, 2.02], [0.3, 5.17, 2.21], [6.42, 9.88, 0.79], [6.89, 6.7, 7.18], [7.78, 2.32, 10.47], [8.8, 1.89, 2.07], [5.46, 4.26, 1.36], [0.16, 4.58, 6.12], [5.58, 9.46, 6.23], [5.95, 7.15, 1.04], [7.05, 7.55, 4.13], [1.44, 10.31, 9.78], [6.03, 2.73, 3.57], [2.89, 6.12, 7.82], [6.54, 10.64, 8.54], [0.02, 7.47, 0.61], [6.0, 1.56, 6.14], [8.48, 4.82, 4.9], [8.5, 7.26, 1.79], [10.66, 10.02, 7.58], [5.6, 1.62, 1.34], [8.36, 8.28, 9.87], [0.33, 2.8, 3.82], [0.97, 7.45, 8.87], [5.52, 5.35, 9.18], [4.22, 10.7, 10.03], [0.26, 4.66, 8.55], [1.14, 1.91, 6.44], [2.85, 9.25, 7.73], [2.74, 2.56, 0.23], [8.45, 1.33, 5.02], [3.03, 8.1, 0.32], [0.45, 1.94, 8.94], [9.31, 9.72, 2.56], [8.21, 5.38, 9.79], [3.82, 3.46, 5.54], [3.09, 2.91, 2.89], [1.46, 7.94, 3.02], [9.86, 6.93, 4.38], [5.92, 5.26, 3.96], [5.51, 2.54, 9.2], [9.74, 7.14, 7.05], [3.16, 3.53, 8.43], [4.96, 8.03, 8.82], [8.4, 9.12, 5.76], [1.48, 7.53, 5.81], [1.83, 4.95, 4.41], [9.3, 10.52, 10.5], [4.27, 6.75, 5.45], [6.13, 10.43, 3.73], [3.56, 0.9, 7.49], [3.92, 8.52, 3.51], [3.2, 0.89, 4.49], [10.63, 3.51, 0.31], [2.49, 5.2, 10.59], [8.47, 2.95, 7.39]], "Sn": [[10.42, 4.95, 4.16], [2.94, 7.7, 9.06], [6.11, 0.83, 10.24], [8.19, 6.93, 5.7], [7.07, 10.62, 5.53], [2.67, 6.82, 4.32], [4.44, 4.34, 3.16], [2.54, 0.59, 0.37], [8.23, 9.15, 0.99], [9.81, 1.65, 0.29], [2.15, 2.73, 4.81], [1.55, 3.66, 9.67], [7.1, 2.97, 1.74], [4.58, 2.6, 7.24], [6.92, 6.27, 2.56], [0.85, 6.2, 7.27], [10.39, 3.06, 7.33], [1.64, 0.33, 7.86], [4.81, 1.1, 3.22], [4.77, 9.91, 7.98]], "Zn": [[10.19, 7.98, 2.73], [5.36, 8.23, 4.78], [1.19, 3.2, 1.96]]}}, "density": {"method": "The volume that VASP's r²SCAN+rVV10 gave after the learned potential's quench.", "known_error": "It was 4% from the measured density (root mean square) in 45 oxide glasses and dense films.", "g_per_cm3": 6.68}, "thermal_conductivity": {"method": "Calculated by the harmonic theory of Allen and Feldman, in r²SCAN+rVV10 without spin, by our plane-wave PAW DFT code. That relaxed the cell's atoms again at its volume, to 0.003 eV/Å, and found its force constants by perturbation theory, at 500 eV and Γ. They were interpolated to 4×4×4 wavevectors, with the long-ranged forces of the Born charges. A mode's diffusivity sums its couplings to the others by the heat flux, and we gave that sum's delta function a Gaussian's standard deviation of 1.1 meV, which is four spacings of the lower half of the modes. The modes have Bose–Einstein statistics, and the structure is frozen at every temperature. Anharmonicity, the long free paths of sound waves, any electrons' heat and a film's interfaces are left out.", "known_error": "It usually reads low, and it failed its check on films. For about 55 bulk oxide glasses at room temperature, it gave a median 0.8 of the measured value, and 0.65 to 1.1 for eight in ten. About a quarter of those were measured as diffusivities, which we multiplied by our own heat capacities. For 19 oxide and nitride films the median was 0.8 too, but that range was 0.5 to 1.6, and it predicted the changes between one laboratory's films no better than assuming none. In–Zn and In–Ga–Zn oxides read 0.45 to 0.75, and no oxide of Hf or Zr could be checked. Other temperatures are nearly unchecked, and the cold values can be much lower still, as Si₃N₄'s was at 100 K.", "at_300_k_w_per_m_k": 0.818, "along_x_y_and_z_at_300_k_w_per_m_k": [0.859, 0.828, 0.767], "by_temperature_w_per_m_k": {"100 K": 0.447, "150 K": 0.595, "200 K": 0.697, "250 K": 0.768, "300 K": 0.818, "400 K": 0.878, "500 K": 0.911, "600 K": 0.931}}, "dielectric_response": {"method": "Perturbation theory in r²SCAN+rVV10 by our DFT code, on a shifted 2×2×2 mesh, with the ions' part from the harmonic modes at Γ. One soft mode can dominate that part in a cell.", "known_error": "These weren't themselves checked against measurements. In 356 oxide cells both constants were a median 2% above those of a method in VASP, whose static constant erred by about 25% against measured oxides. That one was 1.6 to 1.8 times too high for five of nine films with much La or Zr, and only 0.4 to 0.6 of the four highest measured constants, those of Nb₂O₅, SrTa₂O₆, LaLuO₃ and a bismuth borate.", "electronic_dielectric_constant": 4.45, "static_dielectric_constant": 16.7, "mean_born_charges_e": {"In": 3.43, "O": -2.1, "Sn": 4.01, "Zn": 2.24}}, "run_times": ["r²SCAN+rVV10 relaxation, perturbation theory with a field and Allen–Feldman sums in our DFT code (96 atoms): 597 s on 16 vCPUs (AMD EPYC)."]}